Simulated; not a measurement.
{"formula": "Ta3Nb3B4", "space_group": "Amm2", "property": "orbital make-up of the electronic states", "method": {"name": "r²SCAN, with Löwdin's projections of the states", "program": "our DFT code", "known_error": "In our tests on 61 crystals, our DFT code and VASP agreed within 0.05 eV on a centre and 1 point on a share nine times in ten, but another choice of orbitals often changes a share by 10 to 60% of itself, and typically moves a centre by 0.1 eV, or by 0.3 for an early metal's d and 0.7 for a metal's p."}, "notes": ["Our DFT code projects the states on free atoms' orbitals, made orthogonal by Löwdin's method, and our own script averages over energy, so counts and shares are approximate.", "A shell's centre is the mean energy of the middle 80% of its filled states, over all its element's atoms, and its marks are the means around their 10% and 90% points. Its count includes its share of the bonds, so a formally empty shell has one too.", "Energies are from the Fermi level, and states are counted down to −17 eV. A shell may have gaps between its marks, so its centre is a mean and needn't be a level. Weight in a distant band can pull a mark far out, and the centre too.", "Densities of states are of both spins, and are converged to about 5%, except beside narrow peaks and in dips. Those at the Fermi level are averaged over about 0.1 eV, so beside a steep edge they take in its tail.", "The rest of the states lies in shells that aren't named, such as most elements' outer s, or in no orbital, as between the atoms. Most metals' empty p shells aren't projected on, so their neighbours' counts and shares take in part of that weight.", "These states are calculated without spin–orbit coupling, which would split Ta 5d."], "values": {"filled_shells": {"Ta 5d": {"electrons_per_atom": 3.9, "centre_eV": -2.73, "lower_mark_eV": -6.5, "upper_mark_eV": -0.8}, "Nb 4d": {"electrons_per_atom": 4.2, "centre_eV": -2.42, "lower_mark_eV": -5.6, "upper_mark_eV": -0.7}, "B 2p": {"electrons_per_atom": 2.6, "centre_eV": -3.53, "lower_mark_eV": -6.9, "upper_mark_eV": -1.4}}, "states_at_the_fermi_level_per_eV_per_atom": 0.25, "mean_states_per_eV_per_atom_in_ranges_from_the_fermi_level": {"−1.5 to 0 eV": 0.56, "−0.3 to 0 eV": 0.29, "0 to 0.3 eV": 0.23, "0 to 1.5 eV": 0.28}, "shares_at_the_fermi_level_percent": {"Nb 4d": 45, "Ta 5d": 32, "B 2p": 13, "the rest": 10}, "states_at_the_fermi_level_per_eV_per_atom_of_its_element": {"Ta 5d": 0.26, "Nb 4d": 0.38, "B 2p": 0.081}}, "structure": {"cell": {"a": 3.282, "b": 8.746, "c": 8.784}, "sites": [["Ta", "2a", 0, 0, 0], ["Ta", "4d", 0, 0.178, 0.3214], ["Nb", "2a", 0, 0, 0.6433], ["Nb", "4e", 0.5, 0.2492, 0.5717], ["B", "2b", 0.5, 0, 0.2142], ["B", "2b", 0.5, 0, 0.4265], ["B", "4e", 0.5, 0.1069, 0.8231]], "relaxed_in": "r²SCAN", "starting_structure": "a calculated one from the Alexandria database"}, "ground_state": {"method": "r²SCAN", "program": "our DFT code", "energy_above_hull_meV_per_atom": 5, "magnetic_order": "none"}, "notes_on_the_results": {"notes": ["Within 1.5 eV of the Fermi level the density of states, per eV and atom and averaged over about 0.1 eV, is highest (0.94) at −1.35 eV. Within 1.5 eV of the Fermi level it is lowest (0.21) at +0.75 eV."]}, "run_times": {"this_property": ["Our DFT code, r²SCAN single point with density of states (10 atoms, 396 k-points, 2,420-point k-mesh for the density of states): 30 s on 16 vCPUs (AMD EPYC)."]}}